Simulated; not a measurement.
{"formula": "Sc4SiTe", "space_group": "C2/c", "property": "magnetic ground state among collinear orders", "method": {"name": "r²SCAN", "program": "dft", "known_error": "On metals with no moment on V to Ni or in an f shell in our tests, it told rightly whether a magnet has a net moment or is an antiferromagnet in 4 of 7, gave moments to 7 of 18 that have no magnetic order, and made weak magnets' moments several times too large. Its competing phases and elements may have used one too. Put on one zero, their energies agreed within 0.13 meV per atom in nine of ten, but about one magnetic run in fifty ended in another state."}, "notes": ["The moments are spins alone, and a site's is that within a sphere whose radius is about 0.4 of its atom's shortest bond.", "A label such as Sc1 counts that element's sites, in the structure's order.", "The values with spin–orbit coupling rest on a further run, with no atom moved and the spins started along c. All the others leave it out."], "caution": "Some of these results are doubtful; see the notes after them.", "values": {"magnetic_order": "antiferromagnetic", "kind_of_order_is_decided_in_this_method": true, "net_moment_μB_per_formula_unit": 0.0, "site_moments_μB": {"Sc1": [0.2, -0.2], "Sc2": [0.34, -0.34], "Si": [0.04, -0.04]}, "with_spin_orbit": {"sizes_of_spin_moments_μB": {"Sc": {"from": 0.19, "to": 0.35}}}, "without_it_on_the_same_k_points": {"sizes_of_spin_moments_μB": {"Sc": {"from": 0.19, "to": 0.35}}}, "list_of_orders": [{"order": "the ground state's order (spins opposed in none of the Sc1–Sc1 pairs at 3.13 Å, all at 3.17 Å, none at 3.22 Å, none of the Sc2–Sc2 pairs at 3.58 Å, none of the Sc1–Sc2 pairs at 5.67 Å and all at 5.73 Å)", "energy_meV_per_magnetic_atom": -6.3}, {"order": "parallel spins", "energy_meV_per_magnetic_atom": 0}, {"order": "parallel spins (0.3 μB on only 1/4 of the Sc)", "energy_meV_per_magnetic_atom": 0.1}]}, "structure": {"cell": {"a": 7.956, "b": 12.421, "c": 5.651, "beta": 111.47}, "sites": [["Sc", "8f", 0.0972, 0.1851, 0.0568], ["Sc", "8f", 0.2122, 0.4095, 0.3585], ["Si", "4e", 0, 0.9989, 0.25], ["Te", "4e", 0, 0.6136, 0.25]], "relaxed_in": "r²SCAN", "starting_structure": "a calculated one from the Alexandria database"}, "ground_state": {"method": "r²SCAN", "program": "dft", "energy_above_hull_meV_per_atom": 120}, "notes_on_the_results": {"notes": ["By their coarse meshes of k-points, the list's energies can be several meV off.", "Spins are parallel out to 3.14 Å, and opposed in all of the Sc1–Sc1 pairs at 3.17 Å and in all of the Sc1–Sc2 pairs at 3.22 Å. The spins form alternating (1 0 −2) layers, 1.4 Å apart. The pairs that Te bridges at over 140° are Sc–Te–Sc at 5.72 Å (147°), all opposed; and Sc–Te–Sc at 5.97 to 6.47 Å (147 to 170°), all parallel. DFT often gives a metal weak moments that the real one lacks, so this one's may not be real.", "This is the lowest state found from 54 collinear starts. The list's distances and energies, per Sc, are from rougher runs with fewer k-points, on the structure relaxed from parallel spins. With the two compared states relaxed and with the full k-points, this state lies 8.2 meV per Sc below parallel spins. The list leaves out further states, from +0.1 up."]}}